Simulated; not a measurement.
{"formula": "La2Ru2Ga2C", "space_group": "C2/m", "property": "phonon-limited electrical resistivity", "method": {"name": "Harmonic phonons and their coupling to the electrons by linear response in r²SCAN, without spin–orbit coupling, and then the Boltzmann equation, whose result our own script scales to the converged plasma energy", "program": "dft", "known_error": "In our tests it gave 0.35 to 1.6 times the measured resistivities of 37 compounds, and typically 0.85 times."}, "notes": ["The mesh of phonons stands for a supercell 12 Å wide. The electrons' smearing of 0.4 eV, with which the phonons were calculated, can hide a weak charge-density wave. For the sums over the Fermi surface, the phonons and their coupling were interpolated onto a much denser mesh.", "The resistivity that is given without an axis is the inverse of the conductivity's mean over directions, the mean free path is a mean too, and the plasma energy a root mean square.", "In our tests on 20 superconductors, λ in r²SCAN was typically 1.5 times the value inferred from experiment."], "values": {"resistivity_300K_microohm_cm": 59, "principal_resistivity_300K_microohm_cm": [46, 51, 100], "directions_of_principal_resistivity": ["along b", "at 50° to a", "at 10° to c"], "resistivity_rise_300K_percent_per_K": 0.37, "resistivity_77K_microohm_cm": 10, "resistivity_of_8nm_wire_along_best_of_three_axes_300K_microohm_cm": 62, "current_weighted_mean_free_path_300K_nm": 4.2, "drude_lifetime_300K_fs": 9.4, "electronic_thermal_conductivity_by_wiedemann_franz_300K_W_per_m_K": 13, "plasma_energy_eV": 3.0, "principal_plasma_energy_eV": [2.2, 3.2, 3.4], "directions_of_principal_plasma_energy": ["at 12° to c", "at 52° to a", "along b"], "root_mean_square_fermi_speed_1e6_m_per_s": 0.4, "states_of_both_spins_at_fermi_level_per_eV_per_atom": 0.43, "electron_phonon_coupling_lambda": 0.45, "transport_electron_phonon_coupling": 0.46, "phonon_energy_below_which_half_of_the_transport_coupling_lies_meV": 12, "phonon_energy_below_which_half_of_the_resistivity_at_77K_lies_meV": 10}, "structure": {"cell": {"a": 11.55, "b": 4.274, "c": 7.438, "beta": 130.33}, "sites": [["La", "4i", 0.4423, 0, 0.1764], ["Ru", "4i", 0.1929, 0, 0.2978], ["Ga", "4i", 0.1684, 0, 0.6108], ["C", "2a", 0, 0, 0]], "relaxed_in": "r²SCAN", "starting_structure": "a calculated one from the Alexandria database"}, "ground_state": {"method": "r²SCAN", "program": "dft", "energy_above_hull_meV_per_atom": 0, "magnetic_order": "none"}, "notes_on_the_results": {"notes": ["In μΩ cm, the resistivity is 1207 times the transport coupling, λ_tr, over the square of the plasma energy in eV, times 0.94 for how fully 300 K excites the phonons, and times 1.00 for the rest: the current favours the states that scatter least, and the bands change within kT of the Fermi level. The rise with temperature and the value at 77 K are by Ziman's formula, which at 77 K lay 10 to 80% above the full Boltzmann equation in our tests.", "The wire is a square one along b, the best of three directions at right angles, whose walls scatter every electron diffusely. Wires in other directions may differ: in our two tests on cubic metals, they gave up to 7% more in NiAl, and about twice as much in ReO₃.", "The mean free path isn't scaled to the converged plasma energy, and its convergence with the mesh for the Fermi surface wasn't checked. With an eighth of the points on the mesh for the Fermi surface, the resistivity comes out within 1%, and the wire's differs by under 1%. The full mesh's density of states is within 3% of the converged one. The phonons' own mesh wasn't refined. At q = (0.5, 0.5, 0), q = (0.5, 0.5, −0.5), q = (1, 0, 0), q = (1, 0, −0.5) and q = (1.5, 0.5, −0.5) in the reciprocal axes of the cell that is given, where a distortion would double the primitive cell, the phonons are merely interpolated, so an instability there could be missed."]}, "run_times": {"this_property": ["r²SCAN single point (7 atoms, 72 k-points): 12 s on 4 vCPUs (Intel Xeon).", "r²SCAN single point (7 atoms, 672 k-points): 11 s on 16 vCPUs (Intel Xeon).", "r²SCAN relaxation (7 atoms, 288 k-points, 2 steps): 11 s on 16 vCPUs (Intel Xeon).", "r²SCAN DFPT electron–phonon coupling with its ground state, Boltzmann resistivity and Eliashberg equations (7 atoms, 324 k-points, 12-point q-mesh, 6,144-point fine k- and q-mesh): 2.4 h on 60 vCPUs (Intel Xeon).", "Together these used 146 vCPU-hours."]}}